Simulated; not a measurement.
{"formula": "Nd2Cu(SO4)2(TeO3)2", "space_group": "P-1", "property": "lattice thermal conductivity", "of": {"temperature_K": 300}, "method": {"name": "the phonons' Boltzmann equation with three-phonon, four-phonon and isotope scattering but none by spins, and wave-like tunnelling between branches, on forces from r²SCAN", "program": "Our DFT code, and phono3py 4.13, with our own scripts for the force constants, the four-phonon rates and the isotopes' scattering", "known_error": "In our test of r²SCAN near 300 K on 44 crystals that are bonded in three dimensions, it lay typically 13% above single crystals' measured values and 50% above polycrystals', and one in ten was off by a factor of 2. None of those was a metal or a magnet, or held hydrogen. Our first tests had four-phonon rates from the quartic constants alone. With this record's method, on r²SCAN's or r²SCAN+rVV10's forces from our DFT code, 68 crystals' conductivities near 300 K lay a median of 12% above their measured values, and missed them by a factor of 1.3 on average. Most of those have no molecular ion."}, "notes": ["The conductivity is a mean over directions, for the perfect lattice as it is at 0 K, whether or not that survives to this temperature.", "The force constants were fitted to the forces in 70 randomly displaced supercells, with Born charges found by perturbation theory in our DFT code with PBEsol+U, on the crystal as relaxed in that, with a U of 7 eV on Cu.", "The forces are those of the antiferromagnetic state that was calculated, at 0 K. Heat that the spins carry is left out, and so is their scattering of phonons. That scattering would lower the lattice's part, above all where the spins are disordered. In our test at 300 K, MnF₂, MnO and MnTe, and NiO and Fe₂O₃ with a U, came out at 0.7 to 1.4 times their measured conductivities, but Cr₂O₃ at 3.4 times.", "The strongest bonds set the cubic forces' share, which says little of a loosely held atom.", "The carriers' medians are weighted by the heat that each mode carries, and that of the free path needn't be the product of the other two. These medians follow whichever modes still carry the heat, so more scattering can raise them.", "Branches are counted from the lowest at each wavevector.", "The phonons' mesh has 315 wavevectors, and a listed mode's share of the heat is that of all its equivalent wavevectors together. The modes nearest Γ also stand for the longer waves that the mesh misses, so their shares, and those of the lowest frequencies, depend on the mesh.", "Tunnelling between branches is in the conductivity, and is left out of the shares of the heat and of the medians.", "The 4f levels of Nd, which scatter phonons and hold heat in a real crystal, are left out.", "An element's sites are numbered in the order in which the structure lists them.", "The heat capacity and the diffusivity too are the vibrations' alone.", "Wavevectors q are in the reciprocal axes of the conventional cell.", "Our tests of these vibrations against measurement had no crystal with a partly filled 4f shell in the core.", "The values leave out spin–orbit coupling.", "The remaining notes are on the crystal's structure and ground state.", "Nd is calculated as trivalent, with its 4f electrons held in the core, so their moment and levels are left out. Its PAW file is pslibrary's, regenerated with an added f projector that was set by agreement with VASP.", "The ground state's values with spin–orbit coupling are our DFT code's without it, plus the changes that VASP finds in r²SCAN, since our DFT code can't add it with our PAW files that hold 4f electrons in the core.", "r²SCAN can choose the wrong magnetic order, or give one to a crystal that really has none."], "caution": "The crystal's structure or ground state is in some doubt; see the notes after the results.", "structure": {"cell": {"a": 5.232, "b": 8.027, "c": 8.329, "alpha": 62.01, "beta": 74.24, "gamma": 85.66}, "sites": [["Nd", "2i", 0.0685, 0.2489, 0.5198], ["Cu", "1a", 0, 0, 0], ["Te", "2i", 0.4912, 0.7333, 0.1467], ["S", "2i", 0.2532, 0.7444, 0.7562], ["O", "2i", 0.1339, 0.7461, 0.9353], ["O", "2i", 0.1488, 0.5838, 0.7466], ["O", "2i", 0.1799, 0.9163, 0.5977], ["O", "2i", 0.2547, 0.9279, 0.1496], ["O", "2i", 0.2649, 0.5641, 0.3815], ["O", "2i", 0.2706, 0.1842, 0.7669], ["O", "2i", 0.4553, 0.2594, 0.2777]], "relaxed_in": "r²SCAN", "starting_structure": "a measured one from the Crystallography Open Database"}, "values": {"conductivity_W_per_m_K": 2.4, "conductivity_by_axis_W_per_m_K": {"a": 3.0, "b": 2.0, "c": 2.0}, "principal_conductivities_W_per_m_K": [1.7, 2.4, 3.2], "isotopically_pure_conductivity_W_per_m_K": 2.4, "conductivity_in_100_nm_grains_W_per_m_K": 1.9, "conductivity_by_axis_within_one_100_nm_grain_W_per_m_K": {"a": 2.4, "b": 1.5, "c": 1.5}, "frequency_below_which_heat_is_carried_in_100_nm_grains_cm-1": {"50%": 52, "90%": 246}, "percent_of_heat_by_the_lowest_three_branches_in_100_nm_grains": 64, "lattice_thermal_diffusivity_mm2_per_s": 1.2, "isochoric_heat_capacity_MJ_per_m3_K": 2.09, "heat_carriers": {"median_free_path_nm": 22, "median_speed_km_per_s": 2.2, "median_lifetime_ps": 8.7, "percent_of_heat_capacity_that_carries_half_the_heat": 0.92}, "frequency_below_which_heat_is_carried_cm-1": {"50%": 45, "90%": 182}, "percent_of_heat_by_frequency_cm-1": {"0 to 50": 58, "50 to 100": 22, "100 to 150": 8, "150 to 200": 3, "200 to 250": 2, "250 to 300": 2, "300 to 350": 1, "over 350": 5}, "percent_of_heat_by_branch": {"1": 24, "2": 28, "3": 20, "4": 2, "5": 2, "6": 2, "7 to 63": 21}, "modes_that_carry_the_most_heat": [{"branch": 3, "at": "q = (1/9, 0, 0)", "equivalent_wavevectors": 2, "frequency_cm-1": 34, "speed_km_per_s": 4.2, "lifetime_ps": 25, "percent_of_heat": 3.3}, {"branch": 3, "at": "q = (0, 1/7, 1/5)", "equivalent_wavevectors": 2, "frequency_cm-1": 37, "speed_km_per_s": 4.0, "lifetime_ps": 19, "percent_of_heat": 2.5}, {"branch": 3, "at": "q = (0, 1/7, 0)", "equivalent_wavevectors": 2, "frequency_cm-1": 29, "speed_km_per_s": 4.2, "lifetime_ps": 21, "percent_of_heat": 2.4}, {"branch": 2, "at": "q = (1/9, 1/7, 1/5)", "equivalent_wavevectors": 2, "frequency_cm-1": 25, "speed_km_per_s": 2.5, "lifetime_ps": 40, "percent_of_heat": 1.9}, {"branch": 2, "at": "q = (1/9, 0, 1/5)", "equivalent_wavevectors": 2, "frequency_cm-1": 24, "speed_km_per_s": 2.3, "lifetime_ps": 47, "percent_of_heat": 1.9}, {"branch": 1, "at": "q = (1/9, 1/7, 1/5)", "equivalent_wavevectors": 2, "frequency_cm-1": 22, "speed_km_per_s": 2.9, "lifetime_ps": 30, "percent_of_heat": 1.9}, {"branch": 2, "at": "q = (1/9, 0, 0)", "equivalent_wavevectors": 2, "frequency_cm-1": 21, "speed_km_per_s": 2.9, "lifetime_ps": 29, "percent_of_heat": 1.8}, {"branch": 3, "at": "q = (0, 0, 1/5)", "equivalent_wavevectors": 2, "frequency_cm-1": 36, "speed_km_per_s": 3.6, "lifetime_ps": 18, "percent_of_heat": 1.8}], "heat_capacity_weighted_anharmonic_linewidth_percent_of_frequency": 2.0, "cubic_forces_at_classical_thermal_displacements_percent_of_harmonic": 14, "four_phonon_percent_of_heat_carrying_phonons_scattering": 7, "tunnelling_percent_of_conductivity": 10}, "ground_state": {"method": "r²SCAN", "program": "our DFT code", "energy_above_hull_meV_per_atom": 0, "magnetic_order_without_4f_moments": "antiferromagnetic"}, "notes_on_the_results": {"notes": ["The isotopes' scattering is by Tamura's formula, with each atom's density of modes from our own sum over 15,873 wavevectors, in place of phono3py's widths.", "The four-phonon rates are our own sum of the golden rule. Beside the quartic constants, their amplitude has the cubic ones in second order, which cancel much of the quartic term where stiff bonds swing.", "Resonances, which the three-phonon rates already count, are subtracted from the four-phonon ones, and a rate that then falls below zero is set to zero.", "The direction of the lowest principal value lies 30° from b.", "The conductivity would be 7% higher without four-phonon scattering, and 1% lower in the relaxation-time approximation.", "Our own correction for the longest sound waves, which phono3py's mesh samples poorly, gives 14% of the conductivity.", "The grains' walls are taken to scatter every phonon. The conductivity in grains includes 0.24 W/(m K) of tunnelling, which was calculated again with the walls' scattering added to the modes' widths. The values by axis within one grain include tunnelling.", "Tunnelling isn't calculated again for the mean values without four-phonon scattering and with one isotope of each element, but is held at 0.24 W/(m K).", "By the fitted force constants, the lowest optical mode at Γ is 69 cm⁻¹, with 53% of its kinetic energy on O (22% on O2 and 16% on O7) and 32% on Nd; and the lowest mode of the waves that double the cell, at q = (0, 1/2, 0), is 33 cm⁻¹, with 32% of its kinetic energy on Nd, 26% on O and 25% on Te. Under 40 cm⁻¹ the fit can be off by tens of cm⁻¹, and can hide a weak instability. A mode can be low because its atoms are heavy, so these shares needn't show which atom is held most loosely.", "A separate calculation of its harmonic spectrum, by frozen waves, found no imaginary mode at its own wavevectors.", "The remaining notes are on the crystal's structure and ground state.", "Without a U, the gap in r²SCAN of a compound with moments on an open d shell can be several times too narrow."]}, "run_times": {"this_property": ["Drawing of randomly displaced supercells: 9 s on 4 vCPUs (AMD EPYC).", "Our DFT code, r²SCAN single point, 74 runs (spin-polarised): from 31 s (168 atoms, 2 k-points) to 5.7 min (210 atoms, 9 k-points) on 16 vCPUs (AMD EPYC), summing to 1.8 h.", "Our DFT code, PBEsol+U single point, 3 runs (42 atoms, spin-polarised): from 52 s (3×3×3 k-mesh) to 2.0 min (72 k-points) on 16 vCPUs, summing to 3.8 min.", "Our DFT code, PBEsol+U search for the lowest filling of the orbitals (42 atoms, 4 k-points, spin-polarised, light settings): 33 s on 4 vCPUs (AMD EPYC).", "Our DFT code, PBEsol+U relaxation (42 atoms, 3×3×3 k-mesh, spin-polarised, 10 steps): 5.9 min on 16 vCPUs (AMD EPYC).", "Our DFT code, PBEsol+U single point with band energies, 2 runs (42 atoms, 72 k-points, spin-polarised): 2.3 min (bands at 54 k-points) and 4.2 min (bands at 97 k-points) on 16 vCPUs (AMD EPYC).", "Our DFT code, PBEsol+U DFPT permittivity and Born charges with their ground state (42 atoms, 36 k-points, 4×4×4 k-mesh for the field's response in a reduced basis, spin-polarised): 12 min on 32 vCPUs (AMD EPYC).", "phono3py and our own script, phonon Boltzmann transport with three-phonon scattering and randomly sampled four-phonon processes, after a fit of force constants to given forces (21 atoms, 315 three-phonon q-points): 18 min on 16 vCPUs (AMD EPYC).", "Together these used 45 vCPU-hours."]}}